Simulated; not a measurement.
{"material": "TaRh3", "structure_type": "space group Pm-3m", "space_group": "Pm-3m (221)", "method": "Plane-wave PAW DFT, on a perfect, fully ordered crystal. r²SCAN, PBEsol and RPBE each relaxed it at 0 K within its space group, and searched its primitive cell for a lower electronic or magnetic state. Each keeps its own lattice. The main method is r²SCAN, whose lattice and moments any further method takes, with no such search. Spin–orbit coupling is left out unless it's named. Each film or square line is a flawless single crystal at 295 K, with the bulk's bands, and with walls that are assumed to scatter every electron diffusely. Grain boundaries, liners, surface states and confinement are left out, so the narrowest widths only show that model's limit. It's solved in the relaxation-time approximation, in which each state takes the transport time of the nearest patch of the Fermi surface in the bulk's full Boltzmann solution for scattering by phonons. A mean is over 192 evenly spread orientations, as for long grains in series.", "lab_check": "This model passed its lab check on elemental metals' films. With diffuse faces the main method differed from 16 measured rises in resistivity of thin single-crystal films, of 6 elemental metals and nearly all from one laboratory, by 39% on average (12 too low), where our limit for passing is 50%, and gave about half of the one magnet's. It differed from 12 less certain values by a factor of 1.5 on average. An earlier study of this model missed a stricter limit on more films. Lines are unchecked. No compound has a firm check.", "conventional_cell_by_method": {"r²SCAN": {"a_A": 3.8649}, "PBEsol": {"a_A": 3.8467}, "RPBE": {"a_A": 3.9141}}, "primitive_cell_in_r²SCAN": {"vectors_A": [[3.8649, 0.0, 0.0], [0.0, 3.8649, 0.0], [0.0, 0.0, 3.8649]], "fractional_sites": [["Ta", 0.0, 0.0, 0.0], ["Rh", 0.0, 0.5, 0.5], ["Rh", 0.5, 0.0, 0.5], ["Rh", 0.5, 0.5, 0.0]]}, "largest_difference_from_a_fuller_solution_on_the_Cartesian_axes_at_5_to_20_nm_percent": {"r²SCAN": 0.4, "PBEsol": 0.5, "RPBE": 0.5, "r²SCAN with spin–orbit coupling": 0.3}, "widths_nm": [2, 3, 4, 5, 7, 10, 15, 20, 30, 50], "mean_resistivity_uohm_cm": {"r²SCAN": {"bulk": 8.28, "film": [29.6, 23.4, 20.0, 17.9, 15.4, 13.4, 11.7, 10.8, 9.96, 9.25], "line": [56.7, 41.0, 33.0, 28.2, 22.6, 18.4, 15.0, 13.3, 11.6, 10.2]}, "PBEsol": {"bulk": 7.93, "film": [28.5, 22.5, 19.3, 17.3, 14.8, 12.9, 11.2, 10.4, 9.56, 8.87], "line": [54.9, 39.6, 31.9, 27.2, 21.8, 17.7, 14.4, 12.8, 11.1, 9.79]}, "RPBE": {"bulk": 9.4, "film": [31.1, 24.7, 21.3, 19.2, 16.6, 14.5, 12.8, 12.0, 11.1, 10.4], "line": [58.0, 42.2, 34.2, 29.4, 23.8, 19.5, 16.1, 14.4, 12.7, 11.3]}, "r²SCAN with spin–orbit coupling": {"bulk": 8.58, "film": [30.2, 23.9, 20.5, 18.3, 15.8, 13.7, 12.0, 11.2, 10.3, 9.56], "line": [57.6, 41.7, 33.6, 28.7, 23.1, 18.8, 15.3, 13.6, 11.9, 10.5]}}, "least_and_most_of_the_orientations_tried_in_r²SCAN_uohm_cm": {"film": {"5 nm": [16.4, 18.7], "10 nm": [12.7, 13.7], "20 nm": [10.5, 11.0]}, "line": {"5 nm": [26.2, 29.2], "10 nm": [17.7, 18.7], "20 nm": [12.8, 13.4]}}, "by_top_face_in_r²SCAN_uohm_cm": {"(001), with the current along [100]": {"film": {"5 nm": 18.0, "10 nm": 13.3, "20 nm": 10.7}, "line": {"5 nm": 27.4, "10 nm": 17.9, "20 nm": 13.0}}, "(001), with the current at right angles to [100]": {"film": {"5 nm": 18.0, "10 nm": 13.3, "20 nm": 10.7}, "line": {"5 nm": 27.4, "10 nm": 17.9, "20 nm": 13.0}}, "(110), with the current along [001]": {"film": {"5 nm": 16.4, "10 nm": 12.7, "20 nm": 10.5}, "line": {"5 nm": 27.1, "10 nm": 17.7, "20 nm": 12.8}}, "(110), with the current at right angles to [001]": {"film": {"5 nm": 17.1, "10 nm": 13.2, "20 nm": 10.9}, "line": {"5 nm": 28.8, "10 nm": 18.6, "20 nm": 13.4}}, "(111), with the current along [10-1]": {"film": {"5 nm": 18.3, "10 nm": 13.6, "20 nm": 11.0}, "line": {"5 nm": 28.9, "10 nm": 18.7, "20 nm": 13.4}}, "(111), with the current at right angles to [10-1]": {"film": {"5 nm": 18.3, "10 nm": 13.6, "20 nm": 11.0}, "line": {"5 nm": 27.6, "10 nm": 18.2, "20 nm": 13.2}}}, "mean_resistivity_of_a_10_nm_line": {"range_across_methods_as_percent_of_their_mean": 9.6, "over_copper's_in_the_same_functional": {"r²SCAN": 2.26, "PBEsol": 2.2, "RPBE": 2.24, "r²SCAN with spin–orbit coupling": 2.31}}, "mean_resistivity_of_a_5_nm_line": {"range_across_methods_as_percent_of_their_mean": 7.5, "over_copper's_in_the_same_functional": {"r²SCAN": 1.94, "PBEsol": 1.9, "RPBE": 1.9, "r²SCAN with spin–orbit coupling": 1.98}}, "run_times": ["r²SCAN relaxation of the crystal, with a search for lower electronic states, in the DFT code (4 atoms): 46 s on 32 vCPUs (AMD EPYC).", "PBEsol relaxation of the crystal, with a search for lower electronic states, in the DFT code (4 atoms): 14 s on 32 vCPUs (AMD EPYC).", "RPBE relaxation of the crystal, with a search for lower electronic states, in the DFT code (4 atoms): 14 s on 32 vCPUs (AMD EPYC).", "r²SCAN phonons and phonon-limited resistivity, in the DFT code (4 atoms): 379 s on 32 vCPUs (Intel Xeon).", "PBEsol phonons and phonon-limited resistivity, in the DFT code (4 atoms): 56 s on one H100.", "RPBE phonons and phonon-limited resistivity, in the DFT code (4 atoms): 42 s on one H100.", "r²SCAN with spin–orbit coupling phonons and phonon-limited resistivity, in the DFT code (4 atoms): 1,715 s on 32 vCPUs (Intel Xeon)."]}